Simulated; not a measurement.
{"formula": "Pt8In2As", "space_group": "P4/mmm", "property": "plasma frequency and Fermi velocity", "method": {"name": "r²SCAN", "program": "The DFT code and BoltzTraP2 26.3.1", "known_error": "In our tests on 28 metals, its plasma frequencies missed the measured ones by 13% in the median and were mostly too high, most of all in the magnets Fe and FeSn, at 1.7 and 2.6 times the measured."}, "notes": ["BoltzTraP2 interpolated the bands from 1836 irreducible k-points. The sums over the Fermi surface are at 300 K, without spin–orbit coupling. The plasma frequency is Drude's, unscreened. All electrons are taken to have one mean free path λ, which isn't calculated. Correlations that make electrons heavier are left out."], "values": {"plasma_frequency_eV": 3.13, "rms_fermi_velocity_1e5_m_per_s": 3.45, "resistivity_times_mean_free_path_1e-16_ohm_m2": 21.5, "lowest_plasma_frequency_eV": 2.77, "highest_plasma_frequency_eV": 3.3, "resistivity_times_mean_free_path_along_best_axis_1e-16_ohm_m2": 20.4, "resistivity_times_mean_free_path_along_worst_axis_1e-16_ohm_m2": 24.0}, "structure": {"cell": {"a": 4.008, "c": 11.182}, "sites": [["Pt", "2e", 0, 0.5, 0.5], ["Pt", "2g", 0, 0, 0.3206], ["Pt", "4i", 0, 0.5, 0.1373], ["In", "2h", 0.5, 0.5, 0.3194], ["As", "1a", 0, 0, 0]], "relaxed_in": "r²SCAN", "starting_structure": "a calculated one from the Materials Project"}, "ground_state": {"method": "r²SCAN", "program": "dft", "energy_above_hull_meV_per_atom": 0, "magnetic_order": "none"}, "notes_on_the_results": {"notes": ["The plasma frequency is 3.30 eV in the ab plane and 2.77 along c, with a root mean square of 3.13.", "The resistivity times λ is 20.4 × 10⁻¹⁶ Ω m² in the ab plane and 24.0 along c, with a harmonic mean of 21.5."]}, "run_times": {"this_property": ["r²SCAN single point with band energies (11 atoms, 256 k-points, bands at 50 k-points): 18 s on 4 vCPUs (AMD EPYC).", "r²SCAN single point with band energies, 9 runs (11 atoms, 256 k-points): from 11 s (bands at 126 k-points) to 45 s (bands at 918 k-points) on 16 vCPUs (AMD EPYC), summing to 3.7 min.", "BoltzTraP2, band interpolation and Boltzmann transport, 5 runs (11 atoms, 9 bands): from 3 s (50 irreducible k-points) to 38 s (1,836 irreducible k-points) on 4 vCPUs, summing to 54 s.", "Together these used 65 vCPU-minutes."]}}